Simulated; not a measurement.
{"stack_from_the_bottom_up": "WSi2(110) | about 7.5 N atoms per nm² | WSi2(110)", "subject": "The electrical resistance and the adhesion of a join that holds foreign atoms, such as an etch, a precursor or the air leaves, as at the floor of a via in a chip's wiring.", "series": ["Conductors on both sides of about 7.5 N atoms per nm² (what changes is the conductor)", "About 7.5 foreign atoms per nm² between two crystals of WSi2(110) (what changes is their element)"], "method": {"structure": "Plane-wave PAW r²SCAN in our DFT code, at 0 K, with a smooth cutoff centred on 510 eV and no spin–orbit coupling. The slab has 122 atoms and 71 Å², with vacuum beyond it and a dipole correction. Its crystals share one plane lattice, at which each bulk was relaxed along the normal. Each lead's outer planes keep that bulk's spacing, and the upper ones move as one block. The rest was relaxed with 12 k-points in the plane and 0.2 eV of Gaussian smearing, without spin.", "search": "The learned potentials PET-MAD-XS and PET-MAD proposed forms, in 2,610 relaxations and short anneals. Those varied each crystal's translation and twin, the foreign atoms' places, those of a compound's unlike atoms, and the number of each lead's atoms at its face (by whole formula units), which come from or go to its bulk. The first, independent searches ended 0.14, 0.34, 0.61 and 0.64 J/m² over PET-MAD's lowest, and others went on from their forms, so a lower one may well exist. r²SCAN relaxed 13 forms, and the lowest that kept both leads' crystals whole is given. The faces, their orientation and the repeat were chosen, and the foreign atoms were kept at the join and from forming a gas's molecules, so their loss wasn't tried.", "resistance": "Landauer transmission at zero bias between two semi-infinite perfect crystals, from plane-wave PAW DFT in our DFT code, in r²SCAN, PBEsol, LAK (the meta-GGA of Lebeda, Aschebrock and Kümmel) and PBEsol+SOC (with spin–orbit coupling), all on one structure. The junction's potential comes from a slab of 242 atoms, with about 15 Å or more of each crystal, k-points that span 38 Å or more, a Gaussian smearing of 0.1 eV and no search for lower electronic states. Each crystal's potential comes from a bulk run of its own. The plane waves fade out smoothly around 510 eV in r²SCAN, 480 eV in PBEsol, 570 eV in LAK and 480 eV in PBEsol+SOC. The conductance per area, G, is averaged over the electrons' energies at 300 K, with the atoms at rest, and is summed over 706 inequivalent k-points in r²SCAN, which the program refined. With G₁ and G₂ the perfect crystals' ballistic conductances, the specific resistance is 1/G − (1/G₁ + 1/G₂)/2, a formula that takes the arriving electrons' directions to be randomised. 1 fΩ m² is 10⁻¹⁵ Ω m².", "adhesion": "The work of separation is the least that was found for a cut at the join, with the foreign atoms free to take any place on either face, so a fast crack may need more. The leads' atoms only relax after each such move, though that can rebuild a face. None comes from or goes to the bulk on parting, so the faces keep any vacancies of the join. The potentials relaxed 681 partings, and r²SCAN their best 6. Those came from two independent searches, whose works differed by 0.06 J/m² (2.1%). They tried other places for the foreign atoms only in cuts that ran among them or within about a plane of the nearest, though then from any depth, and only relaxed the other cuts. Each half keeps the stack's plane lattice, and was shaken and relaxed by r²SCAN, with no other search for reconstructions. The energies are single points with 28 k-points and 0.15 eV of smearing, extrapolated to none, each with a search for lower electronic states, which tries other magnetic orders in r²SCAN only. PBEsol and RPBE use r²SCAN's structures, scaled evenly to their own mean volume of the two leads."}, "checks_and_errors": {"resistance": "This method missed its lab check. On sharp joins of 27 pairs of elemental metals, the main method differed from the resistances measured in cold, mostly sputtered multilayers by a factor of 1.8 on average, with 16 too high, and several off by over threefold. A magnet counted by a quarter of the sum of its two spins' resistances. Without the 4 pairs that mix most in those samples the mean factor was 1.6. Where two pairs' measurements differ by over 75%, it ordered them rightly 83% of the time. Through a layer of h-BN it was many orders of magnitude under the one measurement, whose transferred sheet may not have been in clean contact. We found no usable measurement for a conducting liner, a residue or a compound's join. As a second code, SIESTA with TBtrans repeated 88 of our smaller junctions in PBEsol, on the same structures and by the same formula. Of those, 53 had a liner or residue, and 81 were drawn at random. It gave no result on 2 more. It hadn't finished 2 more. Our DFT code's whole resistance differed from SIESTA's by a median 1.9%, and by at most 17%.", "adhesion": "Works of adhesion missed our lab check, on 12 similar pairs, nearly all with Cu. Clean cells at 0 K differed from the measurements, most of which were made hot, by 99% of their size on average (10 too high).", "our_tests_of_these_stacks": "In 12 stacks, longer leads with refined k-points moved the resistance by under 4%, but by 9% through graphene. In eight, denser k-points moved the work by under 1%. The structure is far less sure. Nearly tied forms have differed twofold in resistance. In ten such joins a repeat of 1.6 to 2 times the area, with nearly the same amount, changed the resistance by a median 11% and by up to 33%. It changed the work by a median 11% and by up to 43%, except that the weakest join's doubled. Those changes include any misses of the searches. In 12 drawn at random, a search of twice the effort from another seed ended over 0.01 J/m² lower twice and higher twice, by up to 0.09 J/m² (about 4% of a typical work). ", "limits": "A join with foreign atoms is in the lowest form that was found with the conductors' faces free to rearrange, and not as a process would leave it. Leads of one conductor are aligned or twinned, so their clean join has no ordinary grain boundary and little or no resistance, whereas two conductors' has its own. The repeat is too small for wide islands. Semilocal functionals can make an oxide or a halide conduct too well."}, "layers_in_r²SCAN": {"lower WSi2": {"crystal": "C11b", "surface_cells": 4, "principal_strains_in_the_plane_percent": [0.0, 0.0], "strain_along_the_normal_percent": 0.0}, "N": {"atoms": {"N": 5}, "atoms_per_nm2": 7.1, "range_of_their_heights_A": 2.45}, "upper WSi2": {"crystal": "C11b", "surface_cells": 4, "principal_strains_in_the_plane_percent": [0.0, 0.0], "strain_along_the_normal_percent": 0.0, "least_angle_between_its_closest_rows_and_those_of_the_crystal_below_deg": 0}, "the_conductor's_atoms_at_the_join_beyond_two_perfect_faces": -3}, "resistance": {"by_method": {"r²SCAN": {"specific_resistance_fOhm_m2": 13.0, "conductance_per_fOhm_m2": 0.04863, "perfect_crystal's_ballistic_conductance_per_fOhm_m2": 0.132, "percent_of_channels_reflected": 63.1, "program's_estimate_of_the_k_sum's_error_in_the_conductance_percent": 0.9}, "PBEsol": {"specific_resistance_fOhm_m2": 11.8, "conductance_per_fOhm_m2": 0.05226, "perfect_crystal's_ballistic_conductance_per_fOhm_m2": 0.137, "percent_of_channels_reflected": 61.9, "program's_estimate_of_the_k_sum's_error_in_the_conductance_percent": 1.0}, "LAK": {"specific_resistance_fOhm_m2": 13.4, "conductance_per_fOhm_m2": 0.0474, "perfect_crystal's_ballistic_conductance_per_fOhm_m2": 0.129, "percent_of_channels_reflected": 63.3, "program's_estimate_of_the_k_sum's_error_in_the_conductance_percent": 0.9}, "PBEsol+SOC": {"specific_resistance_fOhm_m2": 11.4, "conductance_per_fOhm_m2": 0.05286, "perfect_crystal's_ballistic_conductance_per_fOhm_m2": 0.132, "percent_of_channels_reflected": 60.1, "program's_estimate_of_the_k_sum's_error_in_the_conductance_percent": 0.9}}, "range_across_methods_as_percent_of_their_mean": 16.0, "what_it_adds_to_a_via_of_10_by_10_nm_in_r²SCAN_ohm": 130}, "adhesion": {"the weakest cut": {"work_of_separation_J_m2": {"r²SCAN": 3.0, "PBEsol": 3.33, "RPBE": 2.4}, "N_atoms_on_each_half": {"lower": 1, "upper": 4}, "outer_layers_of_each_relaxed_half_ending_at_its_face": {"lower": "8 Si + 4 W / 8 Si + 4 W / 1 N", "upper": "7 Si + 4 W / 7 Si + 3 N + 3 W (over 1.2 Å) / 1 N"}, "work_functions_of_the_parted_faces_in_r²SCAN_eV": {"lower half": 4.47, "upper half": 5.16}}}, "with_copper_for_comparison": {"Cu(111) | about 7.5 N atoms per nm² | Cu(111)": {"specific_resistance_fOhm_m2": {"r²SCAN": 1.45, "PBEsol": 1.42, "LAK": 1.49}, "work_of_separation_J_m2": {"r²SCAN": 2.31, "PBEsol": 2.48, "RPBE": 1.54}, "notes": ["On parting, 9 Cu of the leads moved by over 1 Å (up to 2.1), and the work includes whatever that rebuilding gains."]}}, "bonds_and_charges_in_r²SCAN": {"N": {"its_atoms": {"N": {"atoms": 5, "mean_bader_charge_e": -2.25}}, "their_neighbours": {"N-N": {"shortest_A": 2.56}, "N-Si": {"shortest_A": 1.71, "within_2.18_A": {"for_each_atom": 2.8, "mean_A": 1.8}}, "N-W": {"shortest_A": 2.09, "within_2.59_A": {"for_each_atom": 1.2, "mean_A": 2.21}}}, "the_leads'_atoms_within_its_range_of_heights": {"Si": {"atoms": 7, "mean_bader_charge_e": 0.78}, "W": {"atoms": 3, "mean_bader_charge_e": 0.19}}, "the_leads'_atoms_that_it_touches_beyond_that_range": {"Si": {"atoms": 6, "mean_bader_charge_e": 0.61}, "W": {"atoms": 5, "mean_bader_charge_e": 0.28}}}, "the leads' deeper relaxed planes": {"lower WSi2": {"Si": {"atoms": 13, "mean_bader_charge_e": -0.05}, "W": {"atoms": 6, "mean_bader_charge_e": 0.12}}, "upper WSi2": {"W": {"atoms": 8, "mean_bader_charge_e": 0.13}, "Si": {"atoms": 16, "mean_bader_charge_e": -0.06}}}, "net_bader_charge_e_per_nm2": {"N": -15.8}}, "notes": ["From the bottom up, the repeat's layers of atoms around the N are 8 Si + 4 W / 8 Si + 4 W / 2 N / 7 Si + 3 N + 3 W (over 1.5 Å) / 7 Si + 4 W / 8 Si + 4 W, with 2.3, 1.3, 1.2, 2.1 and 2.3 Å between their mean heights. The plane there that the fewest bonds between the leads' atoms cross has 65% as many as in the lower crystal, counting a bond as fading from 2.69 to 3.0 Å.", "In r²SCAN, PBEsol, LAK and PBEsol+SOC: a crystal has few channels. "], "structure": {"about": "The relaxed slab. Its first 24 atoms and its next 24 are perfect crystal, which the lower and the upper lead continue.", "cell_A": [[9.0292, 0.0, 0.0], [4.4599, 7.8509, 0.0], [0.0, 0.0, 35.0]], "atoms_A": [["Si", 2.258, 1.314, 8.771], ["Si", 9.003, 5.24, 8.771], ["Si", 6.773, 1.314, 8.771], ["Si", 4.488, 5.24, 8.771], ["Si", 9.001, 2.611, 8.771], ["Si", 6.716, 6.536, 8.771], ["Si", 4.486, 2.611, 8.771], ["Si", 11.231, 6.536, 8.771], ["W", 0.0, 0.0, 8.771], ["W", 6.745, 3.925, 8.771], ["W", 4.515, 0.0, 8.771], ["W", 2.23, 3.925, 8.771], ["Si", 7.861, 7.203, 6.5], ["Si", 10.145, 3.277, 6.5], ["Si", 12.375, 7.203, 6.5], ["Si", 5.631, 3.277, 6.5], ["Si", 1.114, 0.648, 6.5], ["Si", 7.858, 4.574, 6.5], ["Si", 5.629, 0.648, 6.5], ["Si", 3.344, 4.574, 6.5], ["W", 5.602, 5.888, 6.5], ["W", 7.887, 1.963, 6.5], ["W", 10.117, 5.888, 6.5], ["W", 3.372, 1.963, 6.5], ["W", 10.0, 6.057, 24.721], ["W", 3.256, 2.131, 24.721], ["W", 5.486, 6.057, 24.721], ["W", 7.77, 2.131, 24.721], ["Si", 5.512, 0.817, 24.721], ["Si", 3.227, 4.742, 24.721], ["Si", 0.997, 0.817, 24.721], ["Si", 7.742, 4.742, 24.721], ["Si", 12.259, 7.371, 24.721], ["Si", 5.514, 3.446, 24.721], ["Si", 7.744, 7.371, 24.721], ["Si", 10.029, 3.446, 24.721], ["W", 4.398, 0.168, 26.992], ["W", 11.143, 4.094, 26.992], ["W", 8.913, 0.168, 26.992], ["W", 6.628, 4.094, 26.992], ["Si", 4.37, 2.78, 26.992], ["Si", 11.114, 6.705, 26.992], ["Si", 8.884, 2.78, 26.992], ["Si", 6.6, 6.705, 26.992], ["Si", 6.656, 1.483, 26.992], ["Si", 4.372, 5.408, 26.992], ["Si", 2.142, 1.483, 26.992], ["Si", 8.886, 5.408, 26.992], ["Si", 7.934, 7.26, 15.555], ["Si", 10.221, 3.254, 15.499], ["Si", 1.16, 0.696, 15.637], ["Si", 7.719, 4.65, 15.602], ["Si", 6.68, 1.911, 16.084], ["Si", 3.399, 4.524, 15.622], ["W", 5.553, 6.033, 15.604], ["W", 10.028, 5.754, 15.58], ["W", 3.304, 1.972, 15.64], ["Si", 8.984, 5.224, 13.298], ["Si", 2.333, 1.328, 13.304], ["Si", 4.495, 5.197, 13.359], ["Si", 6.753, 1.116, 13.178], ["Si", 6.728, 6.556, 13.344], ["Si", 9.021, 2.687, 13.284], ["Si", 11.163, 6.53, 13.337], ["Si", 4.64, 2.543, 13.622], ["W", 6.762, 4.022, 13.254], ["W", 9.035, 0.029, 13.302], ["W", 11.248, 3.942, 13.264], ["W", 8.946, 7.819, 13.207], ["Si", 10.153, 3.28, 11.028], ["Si", 7.848, 7.199, 11.049], ["Si", 5.608, 3.26, 11.095], ["Si", 12.374, 7.19, 11.057], ["Si", 7.86, 4.586, 11.041], ["Si", 1.123, 0.662, 11.039], ["Si", 3.362, 4.563, 11.056], ["Si", 5.601, 0.665, 11.004], ["W", 7.885, 1.963, 11.05], ["W", 5.593, 5.893, 11.044], ["W", 3.361, 1.964, 10.993], ["W", 10.124, 5.887, 11.002], ["W", 4.341, 0.153, 17.924], ["W", 11.105, 4.011, 17.909], ["W", 9.019, 0.118, 17.946], ["W", 6.578, 4.206, 18.065], ["Si", 4.323, 2.937, 18.096], ["Si", 12.295, 7.03, 15.405], ["Si", 8.849, 2.704, 17.98], ["Si", 6.637, 6.706, 17.889], ["Si", 11.05, 6.973, 17.715], ["Si", 4.346, 5.411, 17.847], ["Si", 2.109, 1.487, 17.922], ["Si", 8.907, 5.468, 17.937], ["W", 3.26, 2.145, 20.221], ["W", 9.992, 6.043, 20.224], ["W", 7.79, 2.141, 20.244], ["W", 5.469, 6.083, 20.195], ["Si", 3.209, 4.78, 20.156], ["Si", 5.55, 0.816, 20.098], ["Si", 7.756, 4.75, 20.2], ["Si", 1.003, 0.827, 20.181], ["Si", 5.541, 3.414, 20.208], ["Si", 12.218, 7.397, 20.096], ["Si", 10.019, 3.447, 20.195], ["Si", 7.747, 7.386, 20.168], ["W", 11.15, 4.093, 22.47], ["W", 4.398, 0.173, 22.462], ["W", 6.627, 4.098, 22.475], ["W", 8.914, 0.163, 22.46], ["Si", 11.122, 6.713, 22.439], ["Si", 4.377, 2.782, 22.45], ["Si", 6.603, 6.708, 22.445], ["Si", 8.885, 2.781, 22.443], ["Si", 4.367, 5.408, 22.439], ["Si", 6.645, 1.473, 22.449], ["Si", 8.886, 5.409, 22.446], ["Si", 2.135, 1.479, 22.462], ["N", 8.996, 1.838, 14.88], ["N", 6.362, 2.265, 14.443], ["N", 7.705, 3.166, 16.647], ["N", 5.136, 1.953, 16.895], ["N", 7.382, 0.423, 16.549]]}, "run_times": ["r²SCAN relaxation of a bulk crystal, in our DFT code (3 atoms): 10 s on 16 vCPUs (AMD EPYC).", "r²SCAN relaxation of the bulk crystals on their common plane lattice, in our DFT code (3 atoms): 89 s on 16 vCPUs (Intel Xeon).", "search for the stack's forms with the learned potentials PET-MAD-XS and PET-MAD, 10 runs (122 to 125 atoms): 1,271 to 4,939 s each on 16 vCPUs (AMD EPYC, Intel Xeon).", "r²SCAN relaxation of the stack, in our DFT code, 13 runs (119 to 122 atoms): 355 to 1,108 s each on 16 vCPUs (AMD EPYC, AMD EPYC 9755, Intel Xeon, Intel Xeon 6975P-C).", "r²SCAN single point of a strained bulk crystal, in our DFT code (3 atoms): 38 s on 16 vCPUs (AMD EPYC 9755).", "r²SCAN single point, in our DFT code (122 atoms): 47 s on one H100.", "search for the weakest cut with the learned potentials PET-MAD-XS and PET-MAD, 2 runs (122 atoms): 274 to 281 s each on 16 vCPUs (AMD EPYC).", "r²SCAN relaxation of one of the parted halves, in our DFT code, 12 runs (48 to 74 atoms): 51 to 508 s each on 16 vCPUs (AMD EPYC 9R45, Intel Xeon, Intel Xeon 6975P-C, Intel Xeon Platinum 8259CL, Intel Xeon Platinum 8488C).", "r²SCAN single point, in our DFT code, 2 runs (49 to 73 atoms): 579 to 609 s each on 16 vCPUs (AMD EPYC, Intel Xeon).", "PBEsol relaxation of a bulk crystal, in our DFT code (3 atoms): 25 s on 16 vCPUs (AMD EPYC).", "PBEsol single point, in our DFT code, 2 runs (49 to 73 atoms): 320 to 605 s each on 16 vCPUs (Intel Xeon 6975P-C).", "RPBE relaxation of a bulk crystal, in our DFT code (3 atoms): 16 s on 16 vCPUs (AMD EPYC).", "RPBE single point, in our DFT code, 2 runs (49 to 73 atoms): 373 to 449 s each on 16 vCPUs (Intel Xeon 6975P-C, Intel Xeon Platinum 8488C).", "PBEsol single point, in our DFT code (122 atoms): 46 s on one H100.", "RPBE single point, in our DFT code (122 atoms): 30 s on one H100.", "r²SCAN transmission in our DFT code, 2 runs (242 atoms): 97 to 551 s each on one H100.", "PBEsol transmission in our DFT code, 2 runs (242 atoms): 99 to 477 s each on one H100.", "LAK transmission in our DFT code, 2 runs (242 atoms): 117 to 623 s each on one H100.", "PBEsol+SOC transmission in our DFT code, 2 runs (242 atoms): 550 to 4,438 s each on one H100."]}